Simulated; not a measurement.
{"formula": "WRh4Pt7", "space_group": "P-1", "property": "electric field gradients and quadrupole couplings", "method": {"name": "r²SCAN", "program": "dft", "known_error": "These runs use's own PAW data, which differ from the ground state's."}, "notes": ["The gradients are for atoms at rest. Vzz is the tensor's principal value of largest size. A site's number counts its element's sites in the structure's order.", "Spin–orbit coupling is left out, which can move the gradients at and beside W and Pt. In our tests it moved some heavy elements' by next to nothing, and Bi's in Bi₂Se₃ by over half."], "caution": "Some of these results are doubtful; see the notes after them.", "structure": {"cell": {"a": 4.771, "b": 5.505, "c": 7.281, "alpha": 79.07, "beta": 70.94, "gamma": 90.04}, "sites": [["W", "1a", 0, 0, 0], ["Rh", "2i", 0.1687, 0.4136, 0.3383], ["Rh", "2i", 0.3319, 0.8338, 0.6725], ["Pt", "1c", 0, 0.5, 0], ["Pt", "2i", 0.1597, 0.9182, 0.3335], ["Pt", "2i", 0.3265, 0.3311, 0.672], ["Pt", "2i", 0.4992, 0.7527, 0]], "relaxed_in": "r²SCAN", "starting_structure": "a calculated one from the Alexandria database"}, "values": {"sites": {"W": {"Vzz_1e21_V_per_m2": 3.93, "asymmetry": 0.49}, "Rh1": {"Vzz_1e21_V_per_m2": 1.61, "asymmetry": 0.65}, "Rh2": {"Vzz_1e21_V_per_m2": -1.62, "asymmetry": 0.96}, "Pt1": {"Vzz_1e21_V_per_m2": 7.28, "asymmetry": 1.0}, "Pt2": {"Vzz_1e21_V_per_m2": 2.88, "asymmetry": 0.99}, "Pt3": {"Vzz_1e21_V_per_m2": 4.89, "asymmetry": 0.21, "Vzz_axis": "along its bonds to Pt and W"}, "Pt4": {"Vzz_1e21_V_per_m2": 0.91, "asymmetry": 0.99}}}, "ground_state": {"method": "r²SCAN", "program": "dft", "energy_above_hull_meV_per_atom": 54, "magnetic_order": "none"}, "notes_on_the_results": {"notes": ["At Pt4, a coarser mesh of k-points changes the gradient by 20%.", "By Löwdin's projections in the DFT code, Pt1's d orbitals hold 8.93 electrons, and dxy + dx²−y² − (dxz + dyz)/2 − dz² is +0.11, with z along the axis of Vzz; Pt2's d orbitals hold 8.87 electrons, and dxy + dx²−y² − (dxz + dyz)/2 − dz² is +0.03, with z along the axis of Vzz; Pt3's d orbitals hold 8.89 electrons, and dxy + dx²−y² − (dxz + dyz)/2 − dz² is +0.04, with z along the axis of Vzz. These counts move charge from anions to cations, so they compare only between sites with like neighbours, and to about 0.03 electron. A positive imbalance makes Vzz more positive, but uneven p orbitals, which aren't counted, often outweigh it.", "The gradient at Pt1, Pt2, Pt3 and Pt4 is what is left of large parts that cancel.", "At W, Rh1 and Rh2, a coarser mesh of k-points may change the gradient by up to a quarter, or by 0.04 × 10²¹ V/m² where it is small.", "We haven't compared a gradient at W, Pt1, Pt2, Pt3 and Pt4 with measurement, so the known error doesn't cover it.", "Where the asymmetry is near 1, Vzz's sign and axis say little."]}, "run_times": {"this_property": ["r²SCAN single point with electric field gradients (12 atoms, 1,232 k-points): 82 s on 16 vCPUs (Intel Xeon).", "r²SCAN single point with electric field gradients on a coarser k-mesh as a check (12 atoms, 540 k-points): 24 s on 16 vCPUs (Intel Xeon).", "r²SCAN single point (12 atoms, 540 k-points): 78 s on 16 vCPUs (Intel Xeon).", "Together these used 49 vCPU-minutes."]}}